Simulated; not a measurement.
{"formula": "Ba2CuS3", "space_group": "Immm", "property": "Bader charges", "method": {"name": "r²SCAN+rVV10, with Bader's analysis of the density", "program": "our DFT code", "known_error": "In our tests on over 100 crystals, our DFT code's and VASP's mean charges of an element differed by 0.01 e in the median, and by about 0.3 e at most, in perchlorates, where our DFT code's match a calculation with all the electrons."}, "notes": ["Sites are numbered by element in the order of the structure's list, and are given only where an element's atoms differ by 0.05 e or more.", "A Bader charge is not an oxidation state: in a salt it's usually smaller, and in an alloy it also counts how the atoms share the space.", "Our own script averages the atoms' charges, and gives any maximum of the density on a bond between two like atoms of a non-metal or metalloid to those atoms.", "Electrons between the atoms, as in an electride, count as an atom's unless the density has a maximum there."], "values": {"mean_charges_e": {"Ba": 1.46, "Cu": 0.57, "S": -1.16}, "charges_of_unlike_sites_e": {"S1": -1.06, "S2": -1.22}, "mean_basin_volumes_Å3": {"Ba": 26.6, "Cu": 16.6, "S": 29.7}}, "structure": {"cell": {"a": 4.329, "b": 4.799, "c": 15.301}, "sites": [["Ba", "4i", 0, 0, 0.3547], ["Cu", "2a", 0, 0, 0], ["S", "2d", 0.5, 0, 0.5], ["S", "4i", 0, 0, 0.1494]], "relaxed_in": "r²SCAN+rVV10", "starting_structure": "a calculated one from the Open Quantum Materials Database"}, "ground_state": {"method": "r²SCAN+rVV10", "program": "our DFT code", "energy_above_hull_meV_per_atom": 49, "magnetic_order": "none"}, "run_times": {"this_property": ["Our DFT code, r²SCAN+rVV10 single point with Bader charges (6 atoms, 576 k-points): 25 s on 4 vCPUs (AMD EPYC)."]}}